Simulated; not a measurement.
{"formula": "Ca3Ga2N4", "space_group": "C2/c", "property": "point defect", "of": {"defect": "Ga on Ca's site", "site": ["Ca", "4e", 0, 0.1016, 0.25]}, "method": {"name": "HSE06 supercell at one k-point, with the atoms held where r²SCAN left them after a search in PBEsol, and corrected for its size", "program": "VASP 6.6.1, with our DFT code for the band gap and the permittivities, and pydefect 0.10.1 for the correction", "known_error": "This sort of defect wasn't checked systematically, but donors' levels deeper than 0.1 eV were 0.3 eV from measured ones on average, and anion vacancies' 0.5 eV."}, "notes": ["The remaining notes are on the crystal's structure and ground state.", "The gap in r²SCAN is typically 20 to 30% too narrow, by our tests."], "caution": "Some of these results are doubtful; see the notes after them.", "structure": {"cell": {"a": 10.628, "b": 8.321, "c": 5.553, "beta": 91.19}, "sites": [["Ca", "4e", 0, 0.1016, 0.25], ["Ca", "8f", 0.1163, 0.3647, 0.5449], ["Ga", "8f", 0.203, 0.1192, 0.9054], ["N", "8f", 0.1178, 0.325, 0.0185], ["N", "8f", 0.158, 0.0812, 0.568]], "relaxed_in": "r²SCAN", "starting_structure": "a measured one from the Crystallography Open Database"}, "values": {"host_band_gap_eV": 3.18, "stable_charges": [1, 0, -1], "transition_levels": [{"charges": "+1/0", "above_valence_band_eV": 2.15, "below_conduction_band_eV": 1.03}, {"charges": "0/-1", "above_valence_band_eV": 2.17, "below_conduction_band_eV": 1.01}]}, "ground_state": {"method": "r²SCAN", "program": "our DFT code", "energy_above_hull_meV_per_atom": 0, "magnetic_order": "none"}, "notes_on_the_results": {"notes": ["Charges from +1 to −1 were calculated, in a supercell of 72 atoms whose images lie 10.0 Å apart. There, at one mean-value k-point, away from Γ, VASP relaxed ten defect structures with PBEsol, and then, with r²SCAN, the best at each charge that the defect held. A relaxation stops, often at its first step in the second functional, once it is predicted to gain under 4 meV more in the first or 8 meV in the second, and that gain is counted. One that runs out of steps may have up to 50 meV left. The size correction (after Kumagai and Oba) uses a static permittivity of 16 to 23 by axis. Of two sites it is on the one that is lowest at a charge of +1, by 0.75 eV in PBEsol. Its other charges were started only there, and on another site its levels may differ.", "VASP then ran HSE06 on three of the defect's structures and on the perfect cell, with the atoms held. Those are the states that were stable in r²SCAN or might become so, and the hybrid hasn't tested any other charge. The valence-band top is the perfect cell's highest level, moved by r²SCAN's step from its k-point to the true top, and the gap of 3.2 eV is HSE06's by our DFT code.", "As the Fermi level rises through the gap, the defect's charge goes from +1 to 0, then −1. (+1/0) lies 2.15 eV above the valence-band top and 1.03 eV below the conduction-band bottom. (0/−1) lies 2.17 eV above the valence-band top and 1.01 eV below the conduction-band bottom.", "Counting from the valence-band top, the study from r²SCAN's energies, in the same gap, has (+1/0) at 2.07 eV; (0/−1) at 2.15 eV.", "At a charge of +1, it has 4 N at 2.02 to 2.25 Å and 2 Ga at 2.90 Å, where Ca had 6 N at 2.42 to 2.60 Å and 2 Ga at 2.92 Å (of which 2 N are now 2.94 Å away), and lies 0.4 Å off the site. At a charge of 0, with one unpaired electron and 41% of the atoms' spin on one Ga, it has 4 N at 2.09 to 2.42 Å and 2 Ga at 2.89 Å, where Ca had 6 N at 2.42 to 2.60 Å and 2 Ga at 2.92 Å (of which 2 N are now 3.06 Å away), and lies 0.4 Å off the site. At a charge of −1, it has 4 N at 2.28 to 2.55 Å and 2 Ga at 2.87 Å, where Ca had 6 N at 2.42 to 2.60 Å and 2 Ga at 2.92 Å (of which 2 N are now 3.06 Å away), and lies 0.3 Å off the site.", "Places off the site weren't searched at a charge of +1, and so small an ion may lie lower at one. Only the nearest neighbours are listed, so longer bonds may be left out.", "The charge 0 is stable by only 0.01 eV, which is within this method's error, so it may not be stable at all. HSE06 often makes so wide a gap too narrow, by a few tenths of an eV or, in the widest, by over 2 eV, so levels may lie further from one edge or both than is given, and one just inside the true gap may be missed."]}, "run_times": {"this_property": ["Our DFT code, r²SCAN single point (18 atoms, 36 k-points): 9 s on 4 vCPUs (AMD EPYC).", "Our DFT code, HSE06 single point (18 atoms, 36 k-points): 60 s on 16 vCPUs (AMD EPYC).", "Our DFT code, r²SCAN single point with band energies (18 atoms, 90 k-points, bands at 4 k-points): 18 s on 4 vCPUs (AMD EPYC).", "Our DFT code, r²SCAN DFPT Γ-point phonons, permittivity and Born charges with their ground state (18 atoms, 72 k-points, further k-points of its own for the field's response): 47 s on 16 vCPUs (AMD EPYC).", "pydefect, finite-size charge corrections, 11 runs: 2 to 3 s each on 4 vCPUs, summing to 27 s.", "Its runs, timed or not, include those on the perfect crystal, and the semilocal search for the defect's structures."]}}